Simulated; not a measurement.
{"formula": "Cu2(OH)3Cl", "space_group": "Pnma", "property": "phonon spectrum", "method": {"name": "harmonic phonons by finite displacements in r²SCAN", "program": "The DFT code for the forces and phonopy 4.13 for the interpolation, with our own scripts for the force constants and sums", "known_error": "In our tests of r²SCAN on magnetic insulators, mostly with a U, the highest optical frequency at Γ, without any longitudinal shift, was typically 1% from the measured one and at worst 35% (17 crystals), and the entropy, which lacks the spins' part, up to 22% too low (4)."}, "notes": ["The force constants are from frozen waves at 8 distinct wavevectors, on a superlattice that is at least 12 Å across.", "Its magnetic state has less symmetry than its space group, as has any distortion that comes with it, which can split modes, and where it makes two kinds of one named point, the softer is listed.", "The LO–TO splitting is from Born charges and ε∞ found by perturbation theory with PBEsol+U, on the crystal as relaxed in PBEsol+U, with a U of 7 eV on Cu, so the longitudinal modes and the highest frequency are less sure than the rest.", "The optical frequencies at Γ are without the shift of the longitudinal modes.", "The sums over the modes are given whether or not the crystal survives to each temperature, and leave out anharmonicity, thermal expansion and the spins' part.", "An instability between the calculated wavevectors could be missed, as could a weak one to a uniform strain.", "The Debye temperature is that of a Debye spectrum with the same mean frequency, and can lie far from the usual one, which rests on the sound waves.", "The dispersion's lines are in the reciprocal axes of the conventional cell, and run from Γ up to the wave that doubles the primitive cell. A point with * is interpolated, which is least sure for the lowest branches, and can make a real mode imaginary. At ζ = 0 the longitudinal modes have their shift for that direction. Only the lowest and the highest modes are listed, and … stands for the rest.", "Wavevectors q are in the reciprocal axes of the conventional cell.", "The remaining notes are on the crystal's structure and ground state.", "r²SCAN can choose the wrong magnetic order, or give one to a crystal that really has none."], "caution": "The crystal's structure or ground state is in some doubt; see the notes after the results.", "values": {"has_imaginary_modes": false, "highest_frequency_cm-1": 3570, "optical_frequencies_at_gamma_cm-1": [63, 79, 80, 89, 102, 104, 111, 114, 115, 116, 118, 119, 122, 124, 126, 127, 128, 133, 143, 148, 150, 153, 156, 160, 163, 166, 168, 178, 201, 202, 210, 220, 237, 246, 256, 262, 272, 274, 286, 312, 336, 336, 351, 364, 366, 379, 394, 396, 399, 401, 407, 410, 424, 444, 447, 453, 456, 464, 476, 482, 483, 489, 489, 500, 510, 520, 520, 526, 527, 585, 593, 603, 607, 862, 862, 866, 874, 889, 890, 904, 906, 922, 928, 940, 942, 959, 961, 982, 986, 1015, 1028, 1029, 1037, 3388, 3388, 3388, 3393, 3415, 3421, 3435, 3438, 3531, 3532, 3536, 3536], "highest_longitudinal_frequency_at_gamma_cm-1": 3570, "frequencies_at_zone_boundary_cm-1": {"q = (0, 0, 1/2)": [40, 40, 57, 57, 79, 79, 89, 89, 98, 98, 116, 116, 116, 116, 122, 122, 127, 127, 132, 132, 135, 135, 147, 147, 159, 159, 170, 170, 172, 172, 184, 184, 205, 205, 231, 231, 259, 259, 267, 267, 296, 296, 299, 299, 363, 363, 366, 366, 380, 380, 398, 398, 407, 407, 419, 419, 447, 447, 456, 456, 470, 470, 483, 483, 489, 489, 505, 505, 521, 521, 527, 527, 592, 592, 609, 609, 862, 862, 871, 871, 889, 889, 905, 905, 927, 927, 942, 942, 960, 960, 986, 986, 1020, 1020, 1034, 1034, 3388, 3388, 3390, 3390, 3426, 3426, 3447, 3447, 3532, 3532, 3536, 3536], "q = (0, 1/2, 0)": [44, 44, 75, 75, 85, 85, 87, 87, 97, 97, 110, 110, 115, 115, 124, 124, 128, 128, 138, 138, 143, 143, 149, 149, 152, 152, 168, 168, 175, 175, 186, 186, 199, 199, 236, 236, 247, 247, 260, 260, 278, 278, 318, 318, 350, 350, 364, 364, 384, 384, 402, 402, 408, 408, 426, 426, 441, 441, 456, 456, 459, 459, 477, 477, 500, 500, 506, 506, 528, 528, 528, 528, 596, 596, 596, 596, 870, 870, 870, 870, 883, 883, 909, 909, 921, 921, 934, 934, 956, 956, 986, 986, 1026, 1026, 1036, 1036, 3386, 3386, 3407, 3407, 3423, 3423, 3433, 3433, 3534, 3534, 3534, 3534], "q = (0, 1/2, 1/2)": [47, 47, 52, 52, 89, 89, 90, 90, 93, 93, 120, 120, 122, 122, 126, 126, 127, 127, 137, 137, 141, 141, 152, 152, 156, 156, 164, 164, 170, 170, 190, 190, 194, 194, 237, 237, 249, 249, 258, 258, 280, 280, 311, 311, 361, 361, 368, 368, 385, 385, 396, 396, 407, 407, 432, 432, 434, 434, 456, 456, 460, 460, 478, 478, 500, 500, 508, 508, 524, 524, 530, 530, 594, 594, 599, 599, 869, 869, 871, 871, 884, 884, 908, 908, 922, 922, 934, 934, 957, 957, 986, 986, 1028, 1028, 1034, 1034, 3386, 3386, 3403, 3403, 3421, 3421, 3438, 3438, 3534, 3534, 3534, 3534], "q = (1/2, 0, 0)": [55, 55, 65, 65, 100, 100, 102, 102, 120, 120, 123, 123, 125, 125, 130, 130, 133, 133, 139, 139, 139, 139, 149, 149, 170, 170, 178, 178, 187, 187, 189, 189, 201, 201, 204, 204, 229, 229, 283, 283, 290, 290, 308, 308, 351, 351, 361, 361, 393, 393, 395, 395, 415, 415, 426, 426, 439, 439, 445, 445, 462, 462, 477, 477, 486, 486, 507, 507, 515, 515, 527, 527, 585, 585, 603, 603, 869, 869, 873, 873, 906, 906, 909, 909, 931, 931, 933, 933, 963, 963, 965, 965, 1018, 1018, 1032, 1032, 3388, 3388, 3390, 3390, 3418, 3418, 3428, 3428, 3539, 3539, 3559, 3559], "q = (1/2, 0, 1/2)": [61, 61, 62, 62, 100, 100, 110, 110, 111, 111, 125, 125, 127, 127, 130, 130, 135, 135, 141, 141, 144, 144, 145, 145, 172, 172, 175, 175, 189, 189, 191, 191, 193, 193, 208, 208, 224, 224, 279, 279, 290, 290, 318, 318, 345, 345, 363, 363, 396, 396, 404, 404, 404, 404, 425, 425, 439, 439, 447, 447, 459, 459, 477, 477, 486, 486, 507, 507, 515, 515, 526, 526, 590, 590, 598, 598, 869, 869, 873, 873, 905, 905, 909, 909, 930, 930, 934, 934, 965, 965, 965, 965, 1018, 1018, 1032, 1032, 3388, 3388, 3389, 3389, 3420, 3420, 3428, 3428, 3539, 3539, 3558, 3558], "q = (1/2, 1/2, 1/2)": [79, 79, 79, 79, 102, 102, 102, 102, 117, 117, 117, 117, 132, 132, 132, 132, 134, 134, 134, 134, 146, 146, 146, 146, 168, 168, 168, 168, 182, 182, 182, 182, 205, 205, 205, 205, 250, 250, 250, 250, 306, 306, 306, 306, 355, 355, 355, 355, 396, 396, 396, 396, 421, 421, 421, 421, 446, 446, 446, 446, 456, 456, 456, 456, 501, 501, 501, 501, 526, 526, 526, 526, 592, 592, 592, 592, 874, 874, 874, 874, 906, 906, 906, 906, 935, 935, 935, 935, 958, 958, 958, 958, 1028, 1028, 1028, 1028, 3393, 3393, 3393, 3393, 3421, 3421, 3421, 3421, 3544, 3544, 3544, 3544], "q = (1/2, 1/2, 0)": [80, 80, 81, 81, 103, 103, 104, 104, 119, 119, 120, 120, 128, 128, 128, 128, 132, 132, 132, 132, 150, 150, 150, 150, 166, 166, 167, 167, 177, 177, 177, 177, 207, 207, 208, 208, 253, 253, 254, 254, 304, 304, 305, 305, 351, 351, 355, 355, 396, 396, 398, 398, 418, 418, 420, 420, 447, 447, 447, 447, 456, 456, 456, 456, 501, 501, 501, 501, 526, 526, 526, 526, 591, 591, 592, 592, 874, 874, 874, 874, 906, 906, 906, 906, 934, 934, 935, 935, 957, 957, 959, 959, 1028, 1028, 1028, 1028, 3393, 3393, 3395, 3395, 3420, 3420, 3421, 3421, 3544, 3544, 3544, 3544]}, "dispersion_cm-1": {"(ζ, 0, 0)": {"ζ = 0": [0, 0, 0, 63, 79, 80, 90, 102, 104, 111, 114, 115, 118, 119, 120, 124, 126, 126, "…", 3438, 3531, 3536, 3536, 3570], "ζ = 1/4*": [26, 33, 74, 79, 94, 94, 99, 99, 106, 108, 110, 119, 121, 123, 125, "…", 3434, 3536, 3538, 3544, 3567], "ζ = 1/2": [55, 55, 65, 65, 100, 100, 102, 102, 120, 120, 123, 123, 125, 125, 130, 130, 133, 133, 139, 139, 139, 139, 149, 149, 170, 170, 178, 178, 187, 187, "…", 3390, 3390, 3418, 3418, 3428, 3428, 3539, 3539, 3559, 3559]}, "(0, ζ, 0)": {"ζ = 0": [0, 0, 0, 63, 79, 80, 89, 102, 108, 111, 114, 115, 116, 119, 122, 122, 124, "…", 3438, 3531, 3532, 3536, 3536], "ζ = 1/4*": [23, 39, 56, 66, 80, 86, 90, 97, 99, 101, 108, 109, 115, 116, 118, "…", 3435, 3532, 3533, 3535, 3535], "ζ = 1/2": [44, 44, 75, 75, 85, 85, 87, 87, 97, 97, 110, 110, 115, 115, 124, 124, 128, 128, 138, 138, 143, 143, 149, 149, 152, 152, 168, 168, 175, 175, "…", 3407, 3407, 3423, 3423, 3433, 3433, 3534, 3534, 3534, 3534]}, "(0, 0, ζ)": {"ζ = 0": [0, 0, 0, 63, 79, 80, 89, 102, 104, 111, 114, 115, 116, 118, 119, 122, 126, "…", 3458, 3531, 3532, 3536, 3536], "ζ = 1/4*": [21, 30, 42, 56, 75, 83, 89, 97, 102, 105, 112, 115, 116, 118, 122, "…", 3454, 3531, 3532, 3536, 3536], "ζ = 1/2": [40, 40, 57, 57, 79, 79, 89, 89, 98, 98, 116, 116, 116, 116, 122, 122, 127, 127, 132, 132, 135, 135, 147, 147, 159, 159, 170, 170, 172, 172, "…", 3390, 3390, 3426, 3426, 3447, 3447, 3531, 3531, 3536, 3536]}}, "density_of_states": {"bin_width_cm-1": 200, "percent_of_modes": [30, 17, 22, 1, 15, 4, 0, 0, 0, 0, 0, 0, 0, 0, 0, 0, 3, 8]}, "mean_frequency_cm-1": 761, "mean_frequency_by_element_cm-1": {"Cu": 193, "O": 453, "H": 1652, "Cl": 146}, "debye_temperature_of_the_mean_frequency_K": 1460, "widest_gap_cm-1": 2349, "branch_groups": [{"branches": 72, "range_cm-1": [0, 550], "kinetic_energy_percent": {"O": 47, "Cu": 33, "Cl": 17}}, {"branches": 4, "range_cm-1": [584, 614], "kinetic_energy_percent": {"H": 95}}, {"branches": 4, "range_cm-1": [861, 876], "kinetic_energy_percent": {"H": 92}}, {"branches": 4, "range_cm-1": [883, 913], "kinetic_energy_percent": {"H": 92}}, {"branches": 8, "range_cm-1": [920, 987], "kinetic_energy_percent": {"H": 93}}, {"branches": 4, "range_cm-1": [1015, 1037], "kinetic_energy_percent": {"H": 91}}, {"branches": 8, "range_cm-1": [3386, 3458], "kinetic_energy_percent": {"H": 94}}, {"branches": 4, "range_cm-1": [3531, 3570], "kinetic_energy_percent": {"H": 94}}], "zero_point_energy_meV_per_atom": 141.5, "vibrational_free_energy_meV_per_atom": {"50 K": 141, "100 K": 140, "200 K": 131, "298 K": 117, "600 K": 42, "1000 K": -104}, "vibrational_entropy_J_per_K_mol_atoms": {"50 K": 1.3, "100 K": 4.8, "200 K": 11.5, "298 K": 17.1, "600 K": 29.6, "1000 K": 40.2}, "isochoric_heat_capacity_J_per_K_mol_atoms": {"50 K": 3.0, "100 K": 7.1, "200 K": 12.4, "298 K": 15.6, "600 K": 19.8, "1000 K": 21.7}, "isochoric_specific_heat_at_298_K_J_per_g_K": 0.657, "mean_on_site_force_constant_N_per_m": {"Cu": 201, "O": 393, "H": 252, "Cl": 53}, "rms_displacement_along_one_axis_at_298_K_Å": {"Cu": 0.097, "O": 0.103, "H": 0.16, "Cl": 0.121}, "rms_displacement_along_one_axis_at_0_K_Å": {"Cu": 0.044, "O": 0.06, "H": 0.133, "Cl": 0.061}, "rms_displacement_by_axis_at_298_K_Å": {"Cu": {"a": 0.096, "b": 0.092, "c": 0.104}, "O": {"a": 0.102, "b": 0.093, "c": 0.112}, "H": {"a": 0.16, "b": 0.147, "c": 0.172}, "Cl": {"a": 0.11, "b": 0.127, "c": 0.126}}}, "structure": {"cell": {"a": 6.015, "b": 6.902, "c": 9.066}, "sites": [["Cu", "4a", 0, 0, 0], ["Cu", "4c", 0.1865, 0.25, 0.2568], ["O", "4c", 0.144, 0.25, 0.9941], ["O", "8d", 0.0626, 0.5679, 0.7894], ["H", "4c", 0.2944, 0.25, 0.9545], ["H", "8d", 0.0765, 0.0459, 0.7253], ["Cl", "4c", 0.1408, 0.25, 0.5617]], "relaxed_in": "r²SCAN", "starting_structure": "a measured one from the Crystallography Open Database"}, "ground_state": {"method": "r²SCAN", "program": "dft", "energy_above_hull_meV_per_atom": 0, "magnetic_order": "antiferromagnetic"}, "notes_on_the_results": {"notes": ["The zone's boundary is listed only where a wave doubles the cell. The softest mode there has 60% of its kinetic energy on Cu, 24% on O and 15% on Cl, and moves the atoms mostly along a.", "The forces are those of its calculated antiferromagnetic order at 0 K.", "The remaining notes are on the crystal's structure and ground state.", "In its magnetic order, a distortion shifts atoms by up to 0.02 Å, which is averaged out in the structure that is given.", "Without a U, the gap in r²SCAN of a compound with moments on an open d shell can be several times too narrow."]}, "run_times": {"this_property": ["r²SCAN single point, 244 runs (spin-polarised): from 28 s (36 atoms, 64 k-points) to 5.0 min (72 atoms, 32 k-points) on 16 vCPUs (Intel Xeon), summing to 7.8 h.", "PBEsol+U single point, 2 runs (36 atoms, 24 k-points, spin-polarised): 41 to 44 s each on 4 vCPUs (Intel Xeon).", "PBEsol+U single point (36 atoms, 96 k-points, spin-polarised): 96 s on 16 vCPUs (Intel Xeon).", "PBEsol+U search for the lowest filling of the orbitals (36 atoms, 8 k-points, spin-polarised, light settings): 2.0 min on 4 vCPUs (Intel Xeon).", "PBEsol+U relaxation (36 atoms, 24 k-points, spin-polarised, 6 steps): 39 s on 16 vCPUs (Intel Xeon).", "PBEsol+U single point with band energies, 2 runs (36 atoms, 96 k-points, spin-polarised): 41 s (bands at 42 k-points) and 1.7 min (bands at 68 k-points) on 16 vCPUs (Intel Xeon).", "PBEsol+U DFPT permittivity and Born charges with their ground state (36 atoms, 54 k-points, further k-points of its own for the field's response, spin-polarised): 5.8 min on 16 vCPUs (Intel Xeon).", "phonopy, phonon spectrum and thermal properties from given force constants (36 atoms): 7 s on 4 vCPUs (AMD EPYC).", "phonopy, phonon density of states from given force constants (36 atoms): 4 s on 4 vCPUs (AMD EPYC).", "phonopy, phonon dispersion from given force constants (36 atoms): 2 s on 4 vCPUs (AMD EPYC).", "Together these used 128 vCPU-hours."]}}